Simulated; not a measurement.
{"formula": "Na5CrBr8", "space_group": "Cmmm", "property": "relaxed structure and formation energy", "method": {"name": "r²SCAN+U+rVV10 (U = 1 eV on Cr)", "program": "dft", "known_error": "On oxides and halides with a U in our tests, it missed measured formation enthalpies by 0.03 eV per atom and volumes by 2% on average. Its competing phases and elements may have used any of our builds. Put on one zero, their energies agreed within 0.13 meV per atom in nine of ten, but about one magnetic run in fifty ended in another state."}, "notes": ["A learned potential took the relaxation's first steps, and DFT finished it. No distortion of lower symmetry was looked for, except any that an order of spins or orbitals brings, so the crystal may be unstable against one.", "The hull is built from a list of measured and predicted phases of these elements, in the same method. Most of those were relaxed by a learned potential and then loosely by DFT, which in a few left the potential's cell as it was.", "The energies of the metals with a U, and of O₂, F₂ and Cl₂, each have a shift that is fitted to measured formation enthalpies.", "A label such as Na1 counts that element's sites, in the structure's order.", "The formation energy is relative to bcc Na, Cr's fitted energy and solid Br₂.", "Our list of phases has no other structure of this formula, so none was compared.", "In our tests on five chlorides and bromides, the gap in r²SCAN with a U was up to 1.5 eV too narrow.", "r²SCAN+U+rVV10 can choose the wrong magnetic order, or give one to a crystal that really has none."], "caution": "Some of these results are doubtful; see the notes after them.", "structure": {"cell": {"a": 8.196, "b": 11.502, "c": 8.264}, "sites": [["Na", "2a", 0, 0, 0], ["Na", "8m", 0.25, 0.25, 0.2424], ["Cr", "2d", 0, 0, 0.5], ["Br", "4i", 0, 0.2552, 0], ["Br", "4j", 0, 0.2218, 0.5], ["Br", "8o", 0.2216, 0, 0.2854]], "relaxed_in": "r²SCAN+U+rVV10 (U = 1 eV on Cr)", "before_relaxation": {"source": "a calculated one, made by putting other elements into a structure from the Materials Project or the Crystallography Open Database and relaxing it with the learned potential PET-OMat", "space_group": "Cmmm", "cell": {"a": 8.437, "b": 11.844, "c": 8.466}, "sites": [["Na", "2a", 0, 0, 0], ["Na", "8m", 0.25, 0.25, 0.2415], ["Cr", "2d", 0, 0, 0.5], ["Br", "4i", 0, 0.2508, 0], ["Br", "4j", 0, 0.216, 0.5], ["Br", "8o", 0.2147, 0, 0.2893]]}}, "values": {"formation_energy_eV_per_atom": -1.549, "energy_above_hull_meV_per_atom": 21, "band_gap_eV": 2.39, "gap_is_direct": false, "least_direct_gap_eV": 2.44, "density_g_per_cm3": 3.44, "volume_Å3_per_atom": 27.82, "magnetic_order": "ferromagnetic", "kind_of_order_is_decided_in_this_method": false, "net_moment_μB_per_formula_unit": 3.0, "dimensions_of_bonding": 3, "is_polar": false, "nearest_neighbours_Å": {"Cr–Br": 2.54, "Na–Br": 2.87}, "neighbours": {"Na1": "6 Br (2 at 2.93 and 4 at 2.98 Å) [NaBr₆ octahedron, angles 75 to 105°]", "Na2": "6 Br (2 at 2.87, 2 at 2.91 and 2 at 2.97 Å) [NaBr₆ octahedron, angles 75 to 97°]", "Cr": "6 Br (4 at 2.54 and 2 at 2.55 Å) [CrBr₆ octahedron]", "Br1": "5 Na (4 at 2.87 and 1 at 2.93 Å)", "Br2": "1 Cr at 2.55 Å and 4 Na at 2.97 Å", "Br3": "1 Cr at 2.54 Å and 3 Na (2 at 2.91 and 1 at 2.98 Å)"}, "lowest_mixture_of_other_formulas": [{"formula": "NaBr", "space_group": "Fm-3m", "share_of_atoms": 0.714, "formation_energy_eV_per_atom": -1.8, "structure_is_from": "the Materials Project"}, {"formula": "CrBr3", "space_group": "R-3", "share_of_atoms": 0.286, "formation_energy_eV_per_atom": -0.996, "structure_is_from": "the Materials Project"}], "energy_above_that_mixture_meV_per_atom": 21}, "notes_on_the_results": {"notes": ["Through its 6 Br, Na1 shares edges with 8 Na and 2 Cr. Through its 6 Br, Na2 shares edges with 6 Na and 2 Cr, and corners with 6 Na (Na–Br–Na 163 to 178°). Through its 6 Br, Cr shares edges with 10 Na.", "The magnetic order is undecided, since the lowest states are too close to rank with confidence. The spins lie 7.1 Å or more apart and hardly couple, so they would be paramagnetic at all but the lowest temperatures.", "Occupations of the d shells' natural orbitals, out of 1 for each spin, with U = 1 eV on Cr: Cr, majority 0.99 × 3, 0.43, 0.41 and minority 0.25, 0.24, 0.07, 0.06 × 2.", "The band gap runs from the top of the valence bands at a point near k = (0, 0, 0.32) in the minority spin to the bottom of the conduction bands at the zone-boundary point k = (0, 1, 0) in the other. The least direct gap within one spin lies at the zone-boundary point k = (0, 1, 0). Here k is in the reciprocal axes of the conventional cell."]}, "run_times": {"relaxation_and_ground_state": ["r²SCAN+U+rVV10 single point, 3 runs (14 atoms, spin-polarised): from 19 s (32 k-points, light settings) to 59 s (36 k-points) on 4 vCPUs (Intel Xeon), summing to 1.9 min.", "r²SCAN+U+rVV10 single point, 7 runs (spin-polarised): from 12 s (28 atoms, 18 k-points, light settings) to 29 s (14 atoms, 128 k-points) on 16 vCPUs (Intel Xeon), summing to 2.1 min.", "r²SCAN+U+rVV10 relaxation (14 atoms, 36 k-points, spin-polarised, 5 steps): 8 s on 16 vCPUs (AMD EPYC).", "r²SCAN+U+rVV10 single point (14 atoms, 36 k-points, light settings): 58 s on 4 vCPUs (Intel Xeon).", "r²SCAN+U+rVV10 single point with band energies, 3 runs (14 atoms, 128 k-points, spin-polarised): from 18 s (bands at 22 k-points) to 25 s (bands at 32 k-points) on 16 vCPUs (Intel Xeon), summing to 64 s.", "Together these used 64 vCPU-minutes."]}}